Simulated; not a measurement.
{"formula": "RbAgMgSe2", "space_group": "Cmme", "property": "band gap under pressure", "method": {"name": "r²SCAN+rVV10, from cells of slightly less and more volume with the shape and atoms relaxed, at 0 K", "program": "dft", "known_error": "In our tests of r²SCAN on nine mostly stiff crystals without moments, the gap's dE/d ln V was on average 1.0 eV from the measured one and its dE/dP 7 meV per GPa, though a soft crystal's error per GPa can be many times that."}, "notes": ["The remaining notes are on the crystal's structure and ground state.", "r²SCAN+rVV10 puts Cu's and Ag's filled d levels too high, so such a compound's gap is typically 0.6 to 1.1 eV too narrow, and can close."], "structure": {"cell": {"a": 6.257, "b": 14.265, "c": 6.259}, "sites": [["Rb", "4g", 0, 0.25, 0.2275], ["Ag", "4c", 0, 0, 0], ["Mg", "4b", 0.25, 0, 0.5], ["Se", "8m", 0, 0.1143, 0.7035]], "relaxed_in": "r²SCAN+rVV10", "starting_structure": "a calculated one from the Alexandria database"}, "values": {"gap_slope_with_pressure_meV_per_GPa": 51.9, "gap_slope_with_log_volume_eV": -1.21, "least_direct_gap_slope_with_log_volume_eV": -1.21, "hydrostatic_bulk_modulus_GPa": 23.4}, "ground_state": {"method": "r²SCAN+rVV10", "program": "dft", "energy_above_hull_meV_per_atom": 19, "band_gap_eV": 2.35, "magnetic_order": "none"}, "notes_on_the_results": {"notes": ["With 2% less and more volume (steps of 0.02 in ln V), and the shape and atoms relaxed, the pressure changes by +0.49 and −0.44 GPa, which is a bulk modulus of 23.4 GPa. Each 1% of volume changes a by 0.32%, b by 0.33% and c by 0.35%.", "The r²SCAN+rVV10 gap changes by +24 meV when squeezed and by −24 meV when stretched, so dE/d ln V is −1.21 eV and dE/dP is 51.9 meV per GPa.", "The gap stays direct, so the least direct gap has nearly the same slope."]}, "run_times": {"this_property": ["r²SCAN+rVV10 relaxation in a fixed cell, 6 runs (10 atoms, 144 k-points): from 8 s (1 step) to 26 s (4 steps) on 16 vCPUs (Intel Xeon), summing to 97 s.", "r²SCAN+rVV10 single point with band energies, 3 runs (10 atoms, 36 k-points): from 14 s (bands at 29 k-points) to 21 s (bands at 36 k-points) on 4 vCPUs (Intel Xeon), summing to 55 s.", "Together these used 30 vCPU-minutes."]}}